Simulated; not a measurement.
{"formula": "LiCrCl4", "space_group": "Imma", "property": "relaxed structure and formation energy", "method": {"name": "r²SCAN+U (U = 1 eV on Cr)", "program": "dft", "known_error": "On oxides and halides with a U in our tests, it missed measured formation enthalpies by 0.03 eV per atom and volumes by 1% on average. Its competing phases and elements may have used any of our builds. Put on one zero, their energies agreed within 0.13 meV per atom in nine of ten, but about one magnetic run in fifty ended in another state."}, "notes": ["A learned potential took the relaxation's first steps, and DFT finished it. No distortion of lower symmetry was looked for, except any that an order of spins or orbitals brings, so the crystal may be unstable against one.", "The hull is built from a list of measured and predicted phases of these elements, in the same method. Most of those were relaxed by a learned potential and then loosely by DFT, which in a few left the potential's cell as it was.", "The energies of the metals with a U, and of O₂, F₂ and Cl₂, each have a shift that is fitted to measured formation enthalpies.", "A label such as Cl1 counts that element's sites, in the structure's order.", "The formation energy is relative to bcc Li, Cr's fitted energy and Cl₂'s fitted energy.", "Our list of phases has no other structure of this formula, so none was compared.", "Its gap is called direct or indirect in the zone of the magnetic cell, which is twice as large as the crystal's primitive cell and folds its bands.", "In our tests on five chlorides and bromides, the gap in r²SCAN with a U was up to 1.5 eV too narrow.", "r²SCAN+U can choose the wrong magnetic order, or give one to a crystal that really has none."], "values": {"formation_energy_eV_per_atom": -1.607, "energy_above_hull_meV_per_atom": 28, "band_gap_eV": 1.92, "gap_is_direct": false, "least_direct_gap_eV": 2.25, "density_g_per_cm3": 2.57, "volume_Å3_per_atom": 21.58, "magnetic_order": "antiferromagnetic", "kind_of_order_is_decided_in_this_method": true, "net_moment_μB_per_formula_unit": 0.0, "dimensions_of_bonding": 3, "is_polar": false, "nearest_neighbours_Å": {"Cr–Cl": 2.33, "Li–Cl": 2.5}, "neighbours": {"Li": "6 Cl (4 at 2.50 and 2 at 2.59 Å) [LiCl₆ octahedron, angles 82 to 98°]", "Cr": "6 Cl (2 at 2.33 and 4 at 2.39 Å) [CrCl₆ octahedron, angles 86 to 94°]", "Cl1": "2 Cr at 2.39 Å and 1 Li at 2.59 Å", "Cl2": "1 Cr at 2.33 Å and 2 Li at 2.50 Å"}, "shortest_distances_of_other_pairs_Å": {"Cr–Cr": 3.5, "Li–Cr": 3.59, "Li–Li": 3.62}, "lowest_mixture_of_other_formulas": [{"formula": "CrCl3", "space_group": "R-3", "share_of_atoms": 0.533, "formation_energy_eV_per_atom": -1.42, "structure_is_from": "the Materials Project"}, {"formula": "Li5CrCl8", "space_group": "Cmmm", "share_of_atoms": 0.467, "formation_energy_eV_per_atom": -1.88, "structure_is_from": "the Materials Project"}], "energy_above_that_mixture_meV_per_atom": 28}, "structure": {"cell": {"a": 6.999, "b": 7.249, "c": 10.207}, "sites": [["Li", "4a", 0, 0, 0], ["Cr", "4c", 0.25, 0.25, 0.25], ["Cl", "8h", 0, 0.025, 0.253], ["Cl", "8i", 0.2438, 0.25, 0.022]], "relaxed_in": "r²SCAN+U (U = 1 eV on Cr)", "before_relaxation": {"source": "a calculated one from the Alexandria database", "space_group": "Imma", "cell": {"a": 7.035, "b": 7.383, "c": 10.358}, "sites": [["Li", "4a", 0, 0, 0], ["Cr", "4c", 0.25, 0.25, 0.25], ["Cl", "8h", 0, 0.0303, 0.253], ["Cl", "8i", 0.2426, 0.25, 0.0251]]}}, "notes_on_the_results": {"notes": ["Through its 6 Cl, Li shares edges with 2 Li and 4 Cr. Through its 6 Cl, Cr shares edges with 4 Li and 2 Cr.", "The relaxed crystal is itself among the listed phases, one from Alexandria.", "Occupations of the d shells' natural orbitals, out of 1 for each spin, with U = 1 eV on Cr: Cr, majority 0.99 × 3, 0.40, 0.34 and minority 0.27, 0.23, 0.09 × 2, 0.06."]}, "run_times": {"relaxation_and_ground_state": ["The learned potential PET-OMat, first guess at the structure, which DFT may not use (12 atoms): 11 s on 4 vCPUs (AMD EPYC).", "r²SCAN+U single point, 13 runs: from 4 s (12 atoms, 3×3×3 k-mesh, spin-polarised, light settings) to 26 s (24 atoms, 16 k-points, spin-polarised, light settings) on 4 vCPUs, summing to 3.0 min.", "r²SCAN+U single point, 2 runs (spin-polarised): 15 s (48 atoms, 8 k-points, light settings) and 15 s (24 atoms, 72 k-points) on 16 vCPUs (AMD EPYC).", "r²SCAN+U relaxation (12 atoms, 48 k-points, spin-polarised, 6 steps): 10 s on 16 vCPUs (AMD EPYC).", "r²SCAN+U single point with band energies, 2 runs (24 atoms, 72 k-points, spin-polarised): 20 s (bands at 26 k-points) and 28 s (bands at 42 k-points) on 16 vCPUs (AMD EPYC).", "Together these used 36 vCPU-minutes."]}}